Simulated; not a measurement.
{"formula": "AlN", "space_group": "P6_3mc", "property": "the elastic constants, and the bulk, shear and Young's moduli", "method": {"name": "small strains, starting from the crystal as relaxed in LDA", "program": "our DFT code", "run_in": "LDA", "as_run": ["Our DFT code strained the relaxed crystal, in LDA."], "in_general": "The cell is strained slightly along each independent direction, its atoms are relaxed, and the elastic constants are read from the stresses, in the ground state's own method and magnetic order. The moduli are Hill's means for a dense polycrystal at 0 K. They say how a perfect crystal gives at first, and nothing of when it yields or breaks. Our DFT code, VASP or ABINIT gives the forces and stresses, and our own scripts fit the constants to them. Outside our DFT code they also relax the atoms, and they correct VASP's stress for its cutoff."}, "notes": ["Our DFT code strained the relaxed crystal, in LDA."], "values": {"bulk_modulus_in_GPa": 211, "shear_modulus_in_GPa": 124, "Young's_modulus_in_GPa": 312}, "structure": {"cell": {"a": 3.089, "c": 4.943}, "sites": [["Al", "2b", "1/3", "2/3", 0], ["N", "2b", "1/3", "2/3", 0.382]], "relaxed_in": "LDA", "starting_structure": "a measured one from the Crystallography Open Database"}, "notes_on_the_results": {"notes": ["Elastic constants in GPa (atoms relaxed under strains of about 1%, x along a and y in the plane of a and b): C₁₁ = 397, C₁₂ = 144, C₁₃ = 112, C₃₃ = 370, C₄₄ = 116.", "A polycrystal, by Hill's mean: bulk modulus 211 GPa, shear modulus 124 GPa, Young's modulus 312 GPa, Poisson's ratio 0.25."]}, "run_times": {"this_calculation": ["Our DFT code, LDA relaxation in a fixed cell for the elastic constants, 4 runs (4 atoms, 600 k-points, 4 steps): 3 to 8 s each on 4 vCPUs (Intel Xeon), summing to 26 s."]}}